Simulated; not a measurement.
{"formula": "La2GeN", "space_group": "Cmcm", "property": "orbital make-up of the electronic states", "method": {"name": "r²SCAN, with Löwdin's projections of the states", "program": "our DFT code", "known_error": "In our tests on 61 crystals, our DFT code and VASP agreed within 0.05 eV on a centre and 1 point on a share nine times in ten, but another choice of orbitals often changes a share by 10 to 60% of itself, and typically moves a centre by 0.1 eV, or by 0.3 for an early metal's d and 0.7 for a metal's p."}, "notes": ["Our DFT code projects the states on free atoms' orbitals, made orthogonal by Löwdin's method, and our own script averages over energy, so counts and shares are approximate.", "A shell's centre is the mean energy of the middle 80% of its filled states, over all its element's atoms, and its marks are the means around their 10% and 90% points. Its count includes its share of the bonds, so a formally empty shell has one too.", "What a shell has below the lowest energy that is counted, as in the 2s bands of N, O and F, is left out, so its count can be short.", "Energies are from the Fermi level, and states are counted down to −12 eV, or −17 for Ge 4s. A shell may have gaps between its marks, so its centre is a mean and needn't be a level. Weight in a distant band can pull a mark far out, and the centre too.", "Densities of states are of both spins, and are converged to about 5%, except beside narrow peaks and in dips. Those at the Fermi level are averaged over about 0.1 eV, so beside a steep edge they take in its tail.", "The rest of the states lies in shells that aren't named, such as most elements' outer s, or in no orbital, as between the atoms. Most metals' empty p shells aren't projected on, so their neighbours' counts and shares take in part of that weight.", "The d shell of La is wide enough to take in part of the neighbours' states, so its weight in the filled states and at the Fermi level can be too high.", "The f shell of La is empty in the free atom, so its count is mixed in from other states, and its weight in the filled states and at the Fermi level depends much on the projection."], "values": {"filled_shells": {"La 5d": {"electrons_per_atom": 1.9, "centre_eV": -2.22, "lower_mark_eV": -5.0, "upper_mark_eV": -0.2}, "La 4f": {"electrons_per_atom": 0.2, "centre_eV": -2.23, "lower_mark_eV": -3.8, "upper_mark_eV": -0.5}, "Ge 4s": {"electrons_per_atom": 1.3, "centre_eV": -8.53, "lower_mark_eV": -10.4, "upper_mark_eV": -5.4}, "Ge 4p": {"electrons_per_atom": 2.7, "centre_eV": -2.52, "lower_mark_eV": -5.8, "upper_mark_eV": -1.1}, "N 2p": {"electrons_per_atom": 3.9, "centre_eV": -2.75, "lower_mark_eV": -3.5, "upper_mark_eV": -2.0}}, "states_at_the_fermi_level_per_eV_per_atom": 0.5, "mean_states_per_eV_per_atom_in_ranges_from_the_fermi_level": {"−1.5 to 0 eV": 0.35, "−0.3 to 0 eV": 0.52, "0 to 0.3 eV": 0.48, "0 to 1.5 eV": 0.58}, "shares_at_the_fermi_level_percent": {"La 5d": 80, "Ge 4p": 7, "La 4f": 6, "N 2p": 2, "the rest": 5}, "states_at_the_fermi_level_per_eV_per_atom_of_its_element": {"La 5d": 0.8, "La 4f": 0.055, "Ge 4s": 0.006, "Ge 4p": 0.14, "N 2p": 0.039}}, "structure": {"cell": {"a": 4.206, "b": 21.875, "c": 3.976}, "sites": [["La", "4c", 0, 0.0835, 0.25], ["La", "4c", 0, 0.3029, 0.25], ["Ge", "4c", 0, 0.4631, 0.25], ["N", "4c", 0, 0.1955, 0.25]], "relaxed_in": "r²SCAN", "starting_structure": "a calculated one from the Alexandria database"}, "ground_state": {"method": "r²SCAN", "program": "our DFT code", "energy_above_hull_meV_per_atom": 101, "magnetic_order": "none"}, "notes_on_the_results": {"notes": ["Within 1.5 eV of the Fermi level the density of states, per eV and atom and averaged over about 0.1 eV, is highest (0.94) at +1.15 eV. Within 1.5 eV of the Fermi level it is lowest (0.21) at −0.90 eV."]}, "run_times": {"this_property": ["Our DFT code, r²SCAN single point with density of states (8 atoms, 9×9×9 k-mesh, 4,352-point k-mesh for the density of states): 81 s on 16 vCPUs (Intel Xeon)."]}}